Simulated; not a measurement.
{"formula": "AmOF", "space_group": "R-3m", "property": "Bader charges", "method": {"name": "r²SCAN, with Bader's analysis of the density", "program": "our DFT code", "known_error": "In our tests on over 100 crystals, our DFT code's and VASP's mean charges of an element differed by 0.01 e in the median, and by about 0.3 e at most, in perchlorates, where our DFT code's match a calculation with all the electrons."}, "notes": ["A Bader charge is not an oxidation state: in a salt it's usually smaller, and in an alloy it also counts how the atoms share the space.", "Our own script averages the atoms' charges, and gives any maximum of the density on a bond between two like atoms of a non-metal or metalloid to those atoms.", "The values leave out spin–orbit coupling.", "The remaining notes are on the crystal's structure and ground state.", "Nearly all the compounds of Am from which the hull is built are copies of like elements' compounds, so a missing competing phase is likelier than usual.", "A partly filled 5f shell has several states in r²SCAN, and a calculation can end in one that is up to 0.1 eV per atom above the lowest, with another gap and another ranking of the magnetic orders. In our tests against measurement, r²SCAN bound trivalent americium too weakly, by about 0.8 eV for each Am atom, and tetravalent by 0.4. So it can make americium divalent where it really isn't.", "The ground state's moments on americium are the spins alone, without the orbital moments that spin–orbit coupling brings. In trivalent americium, the usual kind, the orbital moment cancels the spin, so americium may really have no moment.", "r²SCAN puts the filled 5f levels of americium too high and the empty ones too low, so the real gap may be much wider than r²SCAN's, as it was by 1.5 to 2 eV in our tests of three dioxides.", "The ground state's two gaps alone don't show whether spin–orbit coupling has inverted the bands.", "With spin–orbit coupling a gap in r²SCAN is usually too narrow, unless the bands are inverted, so it needn't be nearer the real one than the gap without.", "r²SCAN can choose the wrong magnetic order, or give one to a crystal that really has none."], "values": {"mean_charges_e": {"Am": 2.15, "O": -1.33, "F": -0.82}, "mean_basin_volumes_Å3": {"Am": 17.5, "O": 13.8, "F": 12.9}}, "structure": {"cell": {"a": 3.95, "c": 19.601}, "sites": [["Am", "6c", 0, 0, 0.2415], ["O", "6c", 0, 0, 0.1231], ["F", "6c", 0, 0, 0.3705]], "relaxed_in": "r²SCAN", "starting_structure": "a guess, made by putting other elements into another crystal's structure, with its cell estimated from like compounds, by learned potentials and a fit to DFT's volumes"}, "ground_state": {"method": "r²SCAN", "program": "our DFT code", "energy_above_hull_meV_per_atom": 0, "magnetic_order": "antiferromagnetic"}, "run_times": {"this_property": ["Our DFT code, r²SCAN single point with Bader charges (6 atoms, 500 k-points, spin-polarised): 50 s on 4 vCPUs (Intel Xeon)."]}}